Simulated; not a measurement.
{"formula": "SrPuO4", "space_group": "C2/m", "property": "relaxed structure and formation energy", "method": {"name": "r²SCAN+U (U = 1 eV on Pu)", "program": "dft", "known_error": "On 18 oxides and halides of Np and Pu in our tests, each left out of the fit of its elements' energies, it missed measured formation enthalpies by 0.04 eV per atom on average, but, partly against estimated enthalpies, it put some halides 0.05 to 0.27 too low."}, "notes": ["A learned potential took the relaxation's first steps, and DFT finished it. No distortion of lower symmetry was looked for, except any that an order of spins or orbitals brings, so the crystal may be unstable against one.", "The values with spin–orbit coupling rest on a further run, with no atom moved and the spins started along c. All the others leave it out.", "The hull is built from a list of measured and predicted phases of these elements, in the same method. Most of those were relaxed by a learned potential and then loosely by DFT, which in a few left the potential's cell as it was.", "The energies of the metals with a U, and of O₂, F₂ and Cl₂, each have a shift that is fitted to measured formation enthalpies.", "The density takes Pu's mass number as 244.", "A label such as O1 counts that element's sites, in the structure's order.", "The formation energy is relative to fcc Sr (ferromagnetic in r²SCAN, unlike the real metal; the moments lower it by about 8 meV per atom), Pu's fitted energy and O₂'s fitted energy.", "The moments on plutonium are the spins alone, without the orbital moment, which opposes the spin and is usually as large or larger. The real moments on plutonium, and their order, may be quite different, or they may vanish.", "Plutonium has no stable isotope, so this crystal is radioactive.", "The formation energy isn't corrected for spin–orbit coupling.", "In our tests on NpO₂ and PuO₂, the gap in r²SCAN+U was 0.9 to 1.4 eV too narrow (against the measured gaps in McCleskey et al., J. Appl. Phys. 113, 013515, 2013).", "r²SCAN+U can choose the wrong magnetic order, or give one to a crystal that really has none."], "caution": "Some of these results are doubtful; see the notes after them.", "values": {"formation_energy_eV_per_atom": -2.922, "energy_above_hull_meV_per_atom": 69, "band_gap_eV": 0.56, "gap_is_direct": false, "least_direct_gap_eV": 0.77, "density_g_per_cm3": 8.02, "volume_Å3_per_atom": 13.65, "magnetic_order": "ferromagnetic", "kind_of_order_is_decided_in_this_method": false, "net_moment_μB_per_formula_unit": 2.0, "band_gap_with_spin_orbit_eV": 0.52, "dimensions_of_bonding": 3, "is_polar": false, "nearest_neighbours_Å": {"Pu–O": 1.94, "Sr–O": 2.52}, "neighbours": {"Sr": "8 O (4 at 2.52, 2 at 2.54 and 2 at 2.58 Å) [SrO₈ cube]", "Pu": "8 O (2 at 1.94, 4 at 2.28 and 2 at 2.42 Å, the nearest two 180° apart)", "O1": "3 Pu (2 at 2.28 and 1 at 2.42 Å) and 1 Sr at 2.58 Å", "O2": "1 Pu at 1.94 Å and 3 Sr (2 at 2.52 and 1 at 2.54 Å)"}, "shortest_distances_of_other_pairs_Å": {"Sr–Pu": 3.77, "Sr–Sr": 3.84, "Pu–Pu": 3.84}, "lowest_mixture_of_other_formulas": [{"formula": "Sr5Pu5O18", "space_group": "P-1", "share_of_atoms": 0.933, "formation_energy_eV_per_atom": -3.198, "structure_is_by_analogy": true}, {"formula": "O2", "share_of_atoms": 0.067}], "energy_above_that_mixture_meV_per_atom": 63}, "measured": ["Measured on SrPuO4 (rhombohedral, R-3m): density 7.72 g/cm³."], "structure": {"cell": {"a": 7.056, "b": 3.838, "c": 6.482, "beta": 111.06}, "sites": [["Sr", "2a", 0, 0, 0], ["Pu", "2d", 0, 0.5, 0.5], ["O", "4i", 0.1385, 0, 0.4266], ["O", "4i", 0.3854, 0, 0.1789]], "relaxed_in": "r²SCAN+U (U = 1 eV on Pu)", "before_relaxation": {"source": "a calculated one from the Materials Project", "space_group": "R-3m", "cell": {"a": 3.938, "c": 18.308}, "sites": [["Sr", "3a", 0, 0, 0], ["Pu", "3b", 0, 0, 0.5], ["O", "6c", 0, 0, 0.1413], ["O", "6c", 0, 0, 0.3932]]}}, "notes_on_the_results": {"notes": ["The crystal's relaxation began in space group R-3m with 6 atoms in the primitive cell, and didn't keep that symmetry.", "The crystal lies 69 meV per atom above another structure of this formula, one built by analogy with a form of BaNpO₄, in space group Pbcm. That structure has a formation energy of −2.991 eV per atom and 14.6 Å³ per atom, and is listed with 24 atoms in its primitive cell. On its own mesh of k-points, that structure's gap is 1.2 eV in r²SCAN+U (a full calculation may find another magnetic order, and a gap that differs by about 1 eV).", "The magnetic order is undecided, since the lowest states are too close to rank with confidence.", "The gap depends on the order: in r²SCAN+U and on the same k-points, another state, with opposed spins and no net moment, has a gap that is 0.21 eV wider.", "Occupations of the f shells' natural orbitals, out of 1 for each spin, with U = 1 eV on Pu: Pu, majority 0.98 × 2, 0.55, 0.42, 0.32, 0.22, 0.17 and minority 0.36, 0.22, 0.19, 0.17, 0.10, 0.05, 0.04. These 5f orbitals are found without spin–orbit coupling, which would mix them, so the real states are combinations of them.", "The electrons with a U may settle in several states, and this is the lowest that a search found in this cell. The orbitals with a U have less symmetry than the starting structure, and the atoms were free to follow. An order of f orbitals can distort a crystal far more here than it really does.", "The band gap is indirect, from Γ to the zone-boundary point k = (0, 0, 0.5). Both edges of the gap belong to the majority spin. The least direct gap within one spin lies at a point near k = (0.05, 0, −0.17). Here k is in the reciprocal axes of the conventional cell."]}, "run_times": {"relaxation_and_ground_state": ["r²SCAN+U single point, 23 runs: from 7 s (6 atoms, 64 k-points, spin-polarised, light settings) to 79 s (6 atoms, 108 k-points, spin-polarised) on 4 vCPUs (AMD EPYC), summing to 11 min.", "r²SCAN+U single point, 5 runs (spin-polarised): from 21 s (12 atoms, 240 k-points) to 24 s (24 atoms, 64 k-points, light settings) on 16 vCPUs (AMD EPYC), summing to 1.9 min.", "r²SCAN+U search for the lowest filling of the orbitals, 3 runs (6 atoms, spin-polarised, light settings): from 7 s (30 k-points) to 69 s (32 k-points) on 4 vCPUs (AMD EPYC), summing to 2.0 min.", "r²SCAN+U relaxation (6 atoms, 256 k-points, spin-polarised, 7 steps): 2.8 min on 4 vCPUs (AMD EPYC).", "r²SCAN+U relaxation, 2 runs (6 atoms, spin-polarised): 95 s (224 k-points, 6 steps) and 2.2 min (240 k-points, 9 steps) on 16 vCPUs (AMD EPYC).", "r²SCAN+U single point with band energies (6 atoms, 480 k-points, bands at 394 k-points, spin-polarised): 28 s on 16 vCPUs (AMD EPYC).", "r²SCAN+U single point with band energies, 2 runs (6 atoms, spin-polarised): 22 s (160 k-points, bands at 19 k-points) and 49 s (480 k-points, bands at 22 k-points) on 4 vCPUs (AMD EPYC).", "r²SCAN+U+SOC single point with band energies (6 atoms, 160 k-points, bands at 19 k-points): 33 s on 16 vCPUs (AMD EPYC).", "Together these used 2.9 vCPU-hours."]}}